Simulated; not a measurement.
{"formula": "Ca2MnSbO6", "space_group": "P2_1/m", "property": "refractive index and optical absorption", "method": {"name": "r²SCAN+U by independent particles, moved to HSE06's gap, without excitons, local fields, phonons or spin–orbit coupling", "program": "dft", "known_error": "We have no test on magnets, and in our tests on 54 other crystals with direct gaps over 1.2 eV, it missed the refractive index measured below the gap by 3% on average."}, "notes": ["The onsets share the error of HSE06's gap. In our tests on 44 magnetic insulators of 3d metals, HSE06 missed the measured gap, mostly an edge of absorption, by 0.7 eV on average, and was usually too wide.", "The remaining notes are on the crystal's structure and ground state.", "A real form can lie above another if it is made at high pressure or temperature. DFT can also misrank two forms, as r²SCAN puts rutile above anatase, and hcp Co above bcc.", "In our tests on oxides, the gap in r²SCAN with a U missed measured ones by 0.5 eV on average, and was about as often too wide as too narrow.", "r²SCAN+U can choose the wrong magnetic order, or give one to a crystal that really has none."], "caution": "Some of these results are doubtful; see the notes after them.", "structure": {"cell": {"a": 5.525, "b": 7.615, "c": 5.613, "beta": 93.94}, "sites": [["Ca", "2e", 0.0206, 0.25, 0.56], ["Ca", "2e", 0.5078, 0.25, 0.0389], ["Mn", "2a", 0, 0, 0], ["Sb", "2d", 0.5, 0, 0.5], ["O", "2e", 0.6018, 0.25, 0.4626], ["O", "2e", 0.9193, 0.25, 0.9653], ["O", "4f", 0.198, 0.0474, 0.2965], ["O", "4f", 0.3199, 0.0497, 0.7787]], "relaxed_in": "r²SCAN+U (U = 1.7 eV on Mn)", "starting_structure": "a calculated one from the Materials Project"}, "values": {"refractive_index_at_long_wavelengths": 2.03, "electronic_permittivity": 4.12, "refractive_index_at_589_nm": 2.12, "refractive_index_at_589_nm_by_polarisation": {"at 16° from a": 1.98, "at 20° from c": 2.14, "along b": 2.23}, "birefringence_at_long_wavelengths": 0.173, "birefringence_at_589_nm": 0.254, "abbe_number": null, "onset_of_direct_absorption_at_1_per_μm_eV": 2.61, "onset_above_band_gap_eV": 0.3, "onset_of_direct_absorption_at_10_per_μm_eV": 3.38, "direct_absorption_at_589_nm_per_μm": 0, "efficiency_of_an_ideal_solar_cell_0.5_μm_thick_by_direct_absorption_percent": 8.6}, "ground_state": {"method": "r²SCAN+U", "program": "dft", "energy_above_hull_meV_per_atom": 14, "magnetic_order": "antiferromagnetic"}, "notes_on_the_results": {"notes": ["Every transition is moved up by 1.31 eV, which makes the least direct gap 2.49 eV, as in HSE06. The band gap in HSE06 is 2.30 eV, and without phonons nothing is absorbed between the two.", "The transition across r²SCAN+U's least direct gap is forbidden or nearly so: its Kane energy 2|p|²/m is under 0.01 eV. No transition at that point up to 3.0 eV higher has a mean Kane energy of 1 eV.", "Some polarisation reaches 1 per μm at 2.59 eV, and at 3.73 eV all of them do, a spread of 1.14 eV.", "Up to 9 eV, the mean ε₂, smoothed, has peaks of 3.1 at 3.5 eV and 3.4 at 6.4 eV.", "The mean index rises by 0.1227 from 656 to 486 nm, for an Abbe number of 9.1, which doesn't count, since the crystal absorbs at or near those wavelengths.", "Sunlight (AM1.5G) offers 8.9 mA/cm² above the band gap of 2.30 eV, of which a film 500 nm thick on a mirror, with no reflection at its front, absorbs 4.7. With only the radiative loss of a perfect absorber with that gap, a film's efficiency would be 8.6%. That is as uncertain as the absorption near the edge.", "The shift exceeds the gap that it corrects, so the strength of the absorption near the edge is uncertain. Where that absorption is strong, the index is uncertain too, even at long wavelengths. In a magnet one shift for all transitions is crude, and those within an ion's own shell, which colour many such crystals, are missing. If p, d or f levels of Sb form a band edge, spin–orbit coupling mixes them, which can brighten a weak or forbidden transition, though not one that parity forbids, and can shrink the spread between polarisations.", "The remaining notes are on the crystal's structure and ground state.", "Another structure of this formula, one from the Materials Project in space group P-1, lies 13 meV per atom below the crystal."]}, "run_times": {"this_property": ["HSE06 single point with band energies (40 atoms, 16 k-points, bands at 1 k-point, spin-polarised): 4.1 min on 32 vCPUs (AMD EPYC).", "r²SCAN+U single point with independent-particle optics, 2 runs (40 atoms, 84 k-points, spin-polarised): 2.1 min (1 k-point for the optics, 110 empty bands) and 40 min (167 empty bands) on 16 vCPUs.", "Together these used 13 vCPU-hours."]}}